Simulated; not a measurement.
{"formula": "BaPd2F6", "space_group": "I4/mmm", "property": "Bader charges", "method": {"name": "r²SCAN, with Bader's analysis of the density", "program": "our DFT code", "known_error": "In our tests on over 100 crystals, our DFT code's and VASP's mean charges of an element differed by 0.01 e in the median, and by about 0.3 e at most, in perchlorates, where our DFT code's match a calculation with all the electrons."}, "notes": ["Sites are numbered by element in the order of the structure's list, and are given only where an element's atoms differ by 0.05 e or more.", "A Bader charge is not an oxidation state: in a salt it's usually smaller, and in an alloy it also counts how the atoms share the space.", "Our own script averages the atoms' charges, and gives any maximum of the density on a bond between two like atoms of a non-metal or metalloid to those atoms.", "The remaining notes are on the crystal's structure and ground state.", "r²SCAN can choose the wrong magnetic order, or give one to a crystal that really has none."], "caution": "The crystal's structure or ground state is in some doubt; see the notes after the results.", "structure": {"cell": {"a": 4.531, "c": 13.973}, "sites": [["Ba", "2a", 0, 0, 0], ["Pd", "4d", 0, 0.5, 0.25], ["F", "4e", 0, 0, 0.2457], ["F", "8g", 0, 0.5, 0.1035]], "relaxed_in": "r²SCAN", "starting_structure": "a calculated one from the Alexandria database"}, "values": {"mean_charges_e": {"Ba": 1.76, "Pd": 1.26, "F": -0.71}, "charges_of_unlike_sites_e": {"F1": -0.67, "F2": -0.74}, "mean_basin_volumes_Å3": {"Ba": 23.9, "Pd": 14.3, "F": 14.4}}, "ground_state": {"method": "r²SCAN", "program": "our DFT code", "energy_above_hull_meV_per_atom": 72, "magnetic_order": "antiferromagnetic"}, "notes_on_the_results": {"notes": ["The basins leave out 3% of the cell, where the density is under 0.001 electrons per bohr³.", "The remaining notes are on the crystal's structure and ground state.", "Without a U, the gap in r²SCAN of a compound with moments on an open d shell can be several times too narrow."]}, "run_times": {"this_property": ["Our DFT code, r²SCAN single point with Bader charges (18 atoms, 144 k-points, spin-polarised): 15 s on 16 vCPUs (AMD EPYC)."]}}